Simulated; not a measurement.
{"film": "amorphous In–Ga oxide (In:Ga = 1:2)", "defect": "one added H", "method": "Plane-wave PAW DFT in VASP 6.6.1, with the potentials In_d, Ga_d_GW, Zn, O and H, at 450 eV, in a periodic amorphous cell of about 72 metal atoms, made self-consistent at the one k-point (¼, ¼, ¼). Each run begins with a rough one in PBEsol, which in a charged cell gives a BRMIX warning, as it starts from neutral atoms. Every run is a single point at a structure that r²SCAN relaxed in our DFT code, in a cell that a learned potential had quenched. A defect's structure is a minimum from a search about one site. It needn't be the lowest there, nor its charge the stable one. The cell has one defect for about 100 O, and a uniform background cancels any charge. Its O are matched to the perfect film's by the least movement, which also names any vacant site, and a distance from the defect is from the nearest of that site and its H. r²SCAN and LAK are meta-GGAs, and HSE06 is a screened hybrid. A quadrupole coupling, as NMR sees it, is C_Q = eQV_zz/h, where V_zz is the largest principal value in size of the electric field gradient at the nucleus, with the atoms at rest and no spin. η is that tensor's asymmetry, from 0 to 1, and near 1 the sign of C_Q means little. Q is 2.85783 for ²H, −25.58 for ¹⁷O, 772 for ¹¹⁵In, 107 for ⁷¹Ga and 122 for ⁶⁷Zn, in mb (Pyykkö, Mol. Phys. 116, 1328, 2018), the last good to 8%. The cores are frozen, so their polarisation is left out. The atoms described are any H, any hydroxyl's O, the nearest metal to any H on metal and, where electrons are trapped, the nearby metal or pair of metals whose spheres gain most s electrons in r²SCAN. Beside an H, those must also match the metals that hold the electrons in our DFT code. If that leaves no O or no metal, the most changed one is added, which is that within 4 Å whose 1s level the defect moves most, up or down. In, Ga and Zn count as bonded to O within 2.65, 2.35 and 2.5 Å, and to H within 2.45, 2.2 and 2.25, and H to O within 1.3.", "film's_making": "The film is modelled by 8 cubic, periodic and stoichiometric cells of 180 atoms, with no surface and no hydrogen of their own. A learned potential cooled each from a melt, at 10 K/ps from 1,900 to 700 K, at no pressure. r²SCAN relaxed the cells to zero pressure, though a cube keeps a shear stress of about 1 GPa, and aged them: it put a vacancy (neutral, and +2) or a proton at each O, or a hydride beside each metal atom, relaxed, undid that and relaxed again, and kept any form that was over 0.04 eV lower with no O–O or metal–metal bond. A wider search can still find lower ones. A sputtered or ALD film isn't made so, and its structure may differ.", "known_errors": "Against PySCF's r²SCAN with all electrons in 11 small molecules, the gradients at In, Ga and Zn were on average 10 to 12% too small with the usual potentials, and 2 to 4% with semicore ones, which free the next s and p shells. With either they were about 4% too small at O, and 3% too large at H. In four cells of amorphous InGaZnO₄, semicore potentials raised In's by 10%, Ga's by 9% and Zn's by 4%. No value here is corrected for that. In five defects' cells with the usual potentials, a cutoff of 600 eV or four k-points moved an element's in r²SCAN by under 1% on average. No larger cell was tried, and no second code has repeated a film.", "lab_check": "Against seven measured couplings of Zn, Ga and O in crystalline oxides and hydroxides, r²SCAN's median miss was 20%, which misses our bar of 15%, LAK's 20% and HSE06's 18%. r²SCAN's were 20 to 26% too small at three Ga, 43% at the one Zn, and up to 17% too large at three O. With semicore potentials, which we tried afterwards, its median miss was 18%. We found none at In or H, or in a film.", "series": "Quadrupole couplings: added H atoms in amorphous In–Ga oxide (In:Ga = 1:2)", "cell": {"name": "cell 3, site 88", "atoms_with_no_defect": "In24 Ga48 O108", "side_Å": 12.97, "film's_density_g/cm³": 5.82}, "charge": "−1", "hydrogen_is": "a hydroxyl", "atoms_within_4_Å_of_the_defect_or_described_below,_by_their_numbers_in_this_cell,_xyz_in_Å": "H 180: 0.00 0.00 0.00; O 160: 0.60 -0.75 0.24; O 116: -1.05 1.08 -0.52; Ga 50: -0.76 -2.37 -0.11; Ga 44: 1.86 -1.10 -1.28; Ga 46: -0.54 2.33 0.80; O 136: -1.81 -1.36 1.34; Ga 41: -0.45 1.31 -2.25; O 152: 1.29 0.45 -2.32; In 13: -2.81 -0.16 -0.08; O 84: -1.93 -1.49 -1.42; In 16: 2.07 -0.18 1.94; O 88: 1.07 2.76 -0.07; O 165: 0.92 -2.70 -1.23; O 141: 3.12 -0.15 -0.26; O 119: -1.35 1.66 2.38; O 112: 0.33 -1.21 3.20; O 121: 0.03 -3.43 1.21; In 0: 2.95 1.76 -1.28; Ga 31: -0.96 0.08 3.54; O 114: 2.73 -2.17 1.69; O 135: -1.54 3.66 -0.05; O 170: -1.56 0.81 -3.57; In 14: 1.89 1.74 4.05", "about_this_form": ["Its H is bonded as at charge +1, and metals nearby trap the two further electrons. Except in Ga-rich films with no In, such forms nearly always lie over their site's form at +1 in HSE06, even with the Fermi level at the conduction edge.", "The film doesn't go back once this defect is undone, so its changes include a lasting rearrangement."], "nuclei": [{"nucleus": "²H of atom 180", "is": "a hydroxyl's H", "neighbours_(and_how_many_O_each_metal_has)": "nearest O at 0.987 and 1.59 Å; its O has Ga at 2.00 Å (5 O), Ga at 2.14 Å (6 O), In at 2.32 Å (5 O)", "C_Q_MHz": {"r²SCAN": 0.217, "LAK": 0.214, "HSE06": 0.218}, "η": {"r²SCAN": 0.03, "LAK": 0.03, "HSE06": 0.03}}, {"nucleus": "¹⁷O of atom 160", "is": "a hydroxyl's O", "neighbours_(and_how_many_O_each_metal_has)": "Ga at 2.00 Å (5 O), Ga at 2.14 Å (6 O), In at 2.32 Å (5 O); H at 0.987 Å", "from_the_defect_Å": 0.99, "in_the_perfect_film": "Ga at 1.99 Å (5 O), In at 2.09 Å (6 O), In at 2.14 Å (5 O)", "moved_from_there_Å": 3.06, "in_the_perfect_film_in_r²SCAN": {"C_Q_MHz": 6.01, "η": 0.72}, "C_Q_MHz": {"r²SCAN": -4.0, "LAK": -4.33, "HSE06": -4.02}, "η": {"r²SCAN": 0.55, "LAK": 0.47, "HSE06": 0.56}}, {"nucleus": "¹¹⁵In of atom 14", "is": "a metal with a share of the trapped electrons", "neighbours": "O at 2.08, 2.15, 2.37 and 2.37 Å; nearest metal In at 2.86 Å", "from_the_defect_Å": 4.79, "in_the_perfect_film": "O at 2.04, 2.11, 2.14, 2.25 and 2.26 Å; nearest metal Ga at 3.02 Å", "moved_from_there_Å": 0.26, "s_electrons_gained_in_r²SCAN": 0.13, "in_the_perfect_film_in_r²SCAN": {"C_Q_MHz": -169, "η": 0.58}, "C_Q_MHz": {"r²SCAN": -344, "LAK": -357, "HSE06": -364}, "η": {"r²SCAN": 0.4, "LAK": 0.39, "HSE06": 0.39}}, {"nucleus": "¹¹⁵In of atom 16", "is": "a metal with a share of the trapped electrons", "neighbours": "O at 2.11, 2.32, 2.35, 2.39 and 2.44 Å; nearest metal In at 2.86 Å", "from_the_defect_Å": 2.84, "in_the_perfect_film": "O at 2.07, 2.09, 2.14, 2.22, 2.26 and 2.50 Å; nearest metal In at 3.15 Å", "moved_from_there_Å": 0.14, "s_electrons_gained_in_r²SCAN": 0.11, "in_the_perfect_film_in_r²SCAN": {"C_Q_MHz": -262, "η": 0.58}, "C_Q_MHz": {"r²SCAN": -343, "LAK": -357, "HSE06": -361}, "η": {"r²SCAN": 0.39, "LAK": 0.36, "HSE06": 0.38}}], "other_atoms_within_4_Å": {"columns": "the atom (and its neighbours), its distance from the defect in Å, C_Q in MHz in the perfect film in r²SCAN, the same here in r²SCAN, LAK and HSE06, and η here in r²SCAN", "rows": ["O 116 (InGa2) 1.59 4.47 -4.23 -4.12 -4.30 0.89", "Ga 50 (6 O, was 5 O) 2.49 26.3 -19.2 -19.5 -19.9 0.81", "Ga 44 (5 O, was 4 O) 2.51 17.5 22.0 22.1 22.8 0.61", "Ga 46 (4 O, was 5 O) 2.52 13.5 -14.8 -15.0 -15.7 0.40", "O 136 (InGa2) 2.63 3.77 3.68 3.48 3.83 0.39", "Ga 41 (4 O) 2.64 22.1 19.6 19.7 20.3 0.23", "O 152 (InGa3) 2.69 2.62 2.08 1.98 2.15 0.78", "In 13 (5 O) 2.81 -285 299 295 315 0.94", "O 84 (InGa2) 2.82 3.38 2.71 2.51 2.87 0.28", "O 88 (In3Ga) 2.96 -2.29 -4.00 -3.92 -4.02 0.22", "O 165 (InGa3, was Ga3) 3.11 4.86 -2.47 -2.35 -2.57 0.88", "O 141 (In3Ga, was In2Ga) 3.14 4.35 -1.23 -1.21 -1.22 0.54", "O 119 (Ga3) 3.20 5.53 7.05 6.71 7.26 0.45", "O 112 (InGa2) 3.44 5.44 4.99 4.68 5.18 0.54", "O 121 (InGa2) 3.64 4.32 4.26 3.97 4.45 0.53", "In 0 (6 O) 3.67 -121 -164 -162 -173 0.60", "Ga 31 (4 O) 3.67 -12.8 14.5 14.6 15.1 0.12", "O 114 (In2Ga) 3.88 4.34 4.19 3.90 4.44 0.25", "O 135 (InGa3) 3.97 2.86 2.21 2.10 2.27 0.95", "O 170 (Ga3) 3.98 5.03 4.81 4.60 4.93 0.64"]}, "run_times": ["r²SCAN ground state, with core levels and field gradients, in VASP, 2 runs (180 to 181 atoms): 819 to 1,068 s each on 16 vCPUs (AMD EPYC, Intel Xeon).", "LAK ground state, with core levels and field gradients, in VASP (181 atoms): 876 s on 16 vCPUs (AMD EPYC).", "HSE06 ground state, with core levels and field gradients, in VASP (181 atoms): 2,885 s on 16 vCPUs (Intel Xeon)."]}